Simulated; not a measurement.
{"formula": "MnSO3·3H2O", "space_group": "P2_12_12_1", "property": "Bader charges", "method": {"name": "r²SCAN+U+rVV10 (U = 1.7 eV on Mn), with Bader's analysis of the density", "program": "our DFT code", "known_error": "In our tests on over 100 crystals, our DFT code's and VASP's mean charges of an element differed by 0.01 e in the median, and by about 0.3 e at most, in perchlorates, where our DFT code's match a calculation with all the electrons."}, "notes": ["Sites are numbered by element in the order of the structure's list, and are given only where an element's atoms differ by 0.05 e or more.", "A Bader charge is not an oxidation state: in a salt it's usually smaller, and in an alloy it also counts how the atoms share the space.", "Our own script averages the atoms' charges, and gives any maximum of the density on a bond between two like atoms of a non-metal or metalloid to those atoms.", "The remaining notes are on the crystal's structure and ground state.", "In our tests on oxides of divalent Mn or Ni, the gap in r²SCAN with a U was mostly too narrow, by up to 1.8 eV.", "r²SCAN+U+rVV10 can choose the wrong magnetic order, or give one to a crystal that really has none."], "values": {"mean_charges_e": {"Mn": 1.61, "H": 0.64, "S": 2.59, "O": -1.34}, "charges_of_unlike_sites_e": {"O1": -1.28, "O2": -1.29, "O3": -1.39, "O4": -1.39, "O5": -1.28, "O6": -1.39}, "mean_basin_volumes_Å3": {"Mn": 10.2, "H": 1.6, "S": 11.1, "O": 15.8}}, "structure": {"cell": {"a": 5.587, "b": 9.466, "c": 9.603}, "sites": [["Mn", "4a", 0.2441, 0.1861, 0.2729], ["H", "4a", -0.0001, 0.7441, 0.5386], ["H", "4a", 0.0111, 0.6031, 0.6259], ["H", "4a", 0.0245, 0.4032, 0.1339], ["H", "4a", 0.1707, 0.972, 0.0659], ["H", "4a", 0.0628, 0.0382, 0.6167], ["H", "4a", 0.1803, 0.7914, 0.3476], ["S", "4a", 0.2393, 0.3421, 0.5615], ["O", "4a", -0.0107, 0.7069, 0.6348], ["O", "4a", 0.0073, 0.7996, 0.3666], ["O", "4a", 0.0106, 0.427, 0.599], ["O", "4a", 0.0566, 0.5778, 0.1342], ["O", "4a", 0.2152, 0.9895, 0.6325], ["O", "4a", 0.2242, 0.6286, 0.9057]], "relaxed_in": "r²SCAN+U+rVV10 (U = 1.7 eV on Mn)", "starting_structure": "a measured one from the Crystallography Open Database"}, "ground_state": {"method": "r²SCAN+U+rVV10", "program": "our DFT code", "energy_above_hull_meV_per_atom": 30, "magnetic_order": "antiferromagnetic"}, "run_times": {"this_property": ["Our DFT code, r²SCAN+U+rVV10 single point with Bader charges (112 atoms, 48 k-points, spin-polarised): 7.5 min on 16 vCPUs (AMD EPYC)."]}}